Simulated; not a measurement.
{"formula": "Cs3Sc2CrSe6", "space_group": "C2/m", "property": "electric field gradients and quadrupole couplings", "method": {"name": "r²SCAN+rVV10", "program": "dft", "known_error": "In our tests on 74 crystals, none a known magnet or with a U, 83 quadrupole couplings lay typically 10% from the measured ones, but small ones can be far off, and in four salts with nearly degenerate d orbitals Fe's Mössbauer splittings were mostly 1.6 to 3 times too large."}, "notes": ["The gradients are for atoms at rest. Vzz is the tensor's principal value of largest size. A coupling is the size of eQVzz/h, for the isotope's tabulated quadrupole moment Q (Stone, IAEA, INDC(NDS)-0833, 2021). A site's number counts its element's sites in the structure's order.", "The gradients are those of the magnetic state, whose order, uneven filling of the orbitals or slight distortion can give a site a gradient or an asymmetry that the structure's symmetry forbids. Where it makes a site's atoms differ, the largest is given. An NQR line leaves out the hyperfine field of that order, which would split it.", "The remaining notes are on the crystal's structure and ground state.", "Without a U, the gap in r²SCAN+rVV10 of a compound with moments on an open d shell can be several times too narrow.", "r²SCAN+rVV10 can choose the wrong magnetic order, or give one to a crystal that really has none."], "caution": "The crystal's structure or ground state is in some doubt; see the notes after the results.", "structure": {"cell": {"a": 6.858, "b": 11.884, "c": 8.5, "beta": 105.65}, "sites": [["Cs", "2a", 0, 0, 0], ["Cs", "4g", 0, 0.3296, 0], ["Sc", "4h", 0, 0.1664, 0.5], ["Cr", "2d", 0, 0.5, 0.5], ["Se", "4i", 0.2381, 0, 0.6753], ["Se", "8j", 0.2181, 0.3398, 0.6735]], "relaxed_in": "r²SCAN+rVV10", "starting_structure": "a calculated one from the Alexandria database"}, "values": {"sites": {"Cs1": {"Vzz_1e21_V_per_m2": -19.8, "asymmetry": 0.0, "isotope": "133Cs", "quadrupole_coupling_size_MHz": 1.64, "highest_NQR_line_MHz": 0.351}, "Cs2": {"Vzz_1e21_V_per_m2": -19.5, "asymmetry": 0.02, "isotope": "133Cs", "quadrupole_coupling_size_MHz": 1.61, "highest_NQR_line_MHz": 0.346}, "Sc": {"Vzz_1e21_V_per_m2": 0.8, "asymmetry": 0.1, "Vzz_axis": "at 58° to its shortest bond (to Se)", "isotope": "45Sc", "quadrupole_coupling_size_MHz": 4.27, "highest_NQR_line_MHz": 0.914}, "Cr": {"Vzz_1e21_V_per_m2": -0.31, "asymmetry": 0.75, "isotope": "53Cr", "quadrupole_coupling_size_MHz": 1.13, "highest_NQR_line_MHz": 0.616}, "Se1": {"Vzz_1e21_V_per_m2": 9.14, "asymmetry": 0.21}, "Se2": {"Vzz_1e21_V_per_m2": 9.17, "asymmetry": 0.26}}}, "ground_state": {"method": "r²SCAN+rVV10", "program": "dft", "energy_above_hull_meV_per_atom": 24, "magnetic_order": "ferromagnetic", "kind_of_order_is_decided_in_this_method": false}, "notes_on_the_results": {"notes": ["The remaining notes are on the crystal's structure and ground state.", "The magnetic order is undecided, since the lowest states are too close to rank with confidence.", "The gap depends on the order: in r²SCAN+rVV10 and on the same k-points, another state, with opposed spins and no net moment, has a gap that is 0.09 eV wider."]}, "run_times": {"this_property": ["r²SCAN+rVV10 single point with electric field gradients (12 atoms, 144 k-points, spin-polarised): 49 s on 16 vCPUs (Intel Xeon)."]}}